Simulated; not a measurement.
{"formula": "Ca2CoNpO6", "space_group": "P2_1/c", "property": "orbital make-up of the electronic states", "method": {"name": "r²SCAN+U (U = 2.3 eV on Co and 1 eV on Np), with Löwdin's projections of the states", "program": "dft", "known_error": "We haven't tested it with a U on an f shell, and without a U another choice of orbitals often changes a share by 10 to 60% of itself, and typically moves a centre by 0.1 eV, or by 0.3 for an early metal's d and 0.7 for a metal's p."}, "notes": ["The DFT code projects the states on free atoms' orbitals, made orthogonal by Löwdin's method, and our own script averages over energy, so counts and shares are approximate.", "A shell's centre is the mean energy of the middle 80% of its filled states, over all its element's atoms, and its marks are the means around their 10% and 90% points. Its count includes its share of the bonds, so a formally empty shell has one too.", "What a shell has below the lowest energy that is counted, as in the 2s bands of N, O and F, is left out, so its count can be short.", "Energies are from the valence-band top, and states are counted down to −12 eV. A shell may have gaps between its marks, so its centre is a mean and needn't be a level. Weight in a distant band can pull a mark far out, and the centre too.", "The U lowers the filled states of the shell that it acts on and raises the empty ones, so these figures depend on its size.", "In reality the 5f states of Np are much changed by spin–orbit coupling and by correlation, which are left out, so their figures are only a rough guide.", "The shares of the highest filled and the lowest empty state are means over any states that are degenerate with them. Those within 0.3 eV can differ, since a flatter band nearby can outweigh that state.", "The rest of the states lies in shells that aren't named, such as most elements' outer s, or in no orbital, as between the atoms. Most metals' empty p shells aren't projected on, so their neighbours' counts and shares take in part of that weight.", "The empty d shell of Ca is projected on for the shares, and not for the counts.", "The d shells of Ca and Np are wide enough to take in part of the neighbours' states, so their weight in the filled states can be too high.", "The remaining notes are on the crystal's structure and ground state.", "The ground state's moments on neptunium are the spins alone, without the orbital moments that spin–orbit coupling brings. The real moments on neptunium, and their order, may be quite different, or they may vanish.", "In our tests on oxides, the gap in r²SCAN with a U missed measured ones by 0.5 eV on average, and was about as often too wide as too narrow.", "With spin–orbit coupling a gap in r²SCAN+U is usually too narrow, so it needn't be nearer the real one than the gap without.", "r²SCAN+U can choose the wrong magnetic order, or give one to a crystal that really has none."], "caution": "The crystal's structure or ground state is in some doubt; see the notes after the results.", "structure": {"cell": {"a": 5.551, "b": 5.738, "c": 9.617, "beta": 124.24}, "sites": [["Ca", "4e", 0.2279, 0.0569, 0.7461], ["Co", "2a", 0, 0, 0], ["Np", "2d", 0.5, 0, 0.5], ["O", "4e", 0.1489, 0.199, 0.448], ["O", "4e", 0.2418, 0.7061, 0.4389], ["O", "4e", 0.3618, 0.042, 0.2528]], "relaxed_in": "r²SCAN+U (U = 2.3 eV on Co and 1 eV on Np)", "starting_structure": "a calculated one from the Alexandria database"}, "values": {"filled_shells": {"Co 3d": {"electrons_per_atom": 7.1, "centre_eV": -2.52, "lower_mark_eV": -4.9, "upper_mark_eV": -0.2}, "Np 6d": {"electrons_per_atom": 1.7, "centre_eV": -3.78, "lower_mark_eV": -4.8, "upper_mark_eV": -2.4}, "Np 5f": {"electrons_per_atom": 3.6, "centre_eV": -1.78, "lower_mark_eV": -3.5, "upper_mark_eV": -0.6}, "O 2p": {"electrons_per_atom": 4.9, "centre_eV": -2.62, "lower_mark_eV": -4.4, "upper_mark_eV": -1.0}}, "shares_within_0.3_eV_of_the_valence_band_top_percent": {"Co 3d": 52, "O 2p": 37, "Np 5f": 7, "Ca 3d": 1, "the rest": 3}, "shares_within_0.3_eV_of_the_conduction_band_bottom_percent": {"Np 5f": 85, "O 2p": 11, "Ca 3d": 1, "Co 3d": 1, "the rest": 2}, "shares_of_the_highest_filled_state_percent": {"Co 3d": 65, "O 2p": 33, "Ca 3d": 1, "Np 6d": 1, "the rest": 1}, "shares_of_the_lowest_empty_state_percent": {"Np 5f": 81, "O 2p": 11, "the rest": 8}, "other_spins_edge_below_the_valence_band_top_eV": 0.05, "other_spins_edge_above_the_conduction_band_bottom_eV": 0.2, "top_and_bottom_have_opposite_spins": true}, "ground_state": {"method": "r²SCAN+U", "program": "dft", "energy_above_hull_meV_per_atom": 27, "magnetic_order": "ferromagnetic"}, "notes_on_the_results": {"notes": ["The remaining notes are on the crystal's structure and ground state.", "The electrons with a U may settle in several states, and this is the lowest that a search found in this cell."]}, "run_times": {"this_property": ["r²SCAN+U single point with density of states, 2 runs (20 atoms, 100 k-points, 700-point k-mesh for the density of states, spin-polarised): 3.0 to 3.2 min each on 16 vCPUs (Intel Xeon).", "Of these, the runs added for the analysis of the shells (methods run: r²SCAN+U) used 51 vCPU-minutes.", "Of these, the runs added for the analysis of the band edges (methods run: r²SCAN+U) used 48 vCPU-minutes.", "A calculation may also rest on runs that weren't added for it."]}}